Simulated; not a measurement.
{"formula": "Rh4Ir5Pt", "space_group": "C2/m", "property": "Mössbauer parameters", "of": {"nucleus": "193Ir"}, "method": {"name": "r²SCAN", "program": "dft", "known_error": "These runs use's own PAW data, which differ from the ground state's."}, "notes": ["Spin–orbit coupling is left out, which can move the gradients at and beside Ir and Pt. In our tests it moved some heavy elements' by next to nothing, and Bi's in Bi₂Se₃ by over half."], "caution": "Some of these results are doubtful; see the notes after them.", "structure": {"cell": {"a": 14.096, "b": 2.711, "c": 7.679, "beta": 105.85}, "sites": [["Rh", "4i", 0.2013, 0, 0.6014], ["Rh", "4i", 0.3994, 0, 0.1951], ["Ir", "2a", 0, 0, 0], ["Ir", "4i", 0.1997, 0, 0.0994], ["Ir", "4i", 0.3982, 0, 0.7031], ["Pt", "2c", 0, 0, 0.5]], "relaxed_in": "r²SCAN", "starting_structure": "a calculated one from the Alexandria database"}, "values": {"sites": {"Ir1": {"isomer_shift_mm_per_s": 0.3, "quadrupole_splitting_mm_per_s": 0.3, "Vzz_1e21_V_per_m2": 1.79, "asymmetry": 0.74, "Vzz_axis": "at 38° to its shortest bond (to Rh)"}, "Ir2": {"isomer_shift_mm_per_s": 0.4, "quadrupole_splitting_mm_per_s": -0.54, "Vzz_1e21_V_per_m2": -3.26, "asymmetry": 0.65, "Vzz_axis": "at 30° to its shortest bond (to Ir)"}, "Ir3": {"isomer_shift_mm_per_s": 0.21, "quadrupole_splitting_mm_per_s": -0.4, "Vzz_1e21_V_per_m2": -2.43, "asymmetry": 0.64, "Vzz_axis": "along b (towards a neighbouring Ir)"}}, "mean_isomer_shift_mm_per_s": 0.3}, "ground_state": {"method": "r²SCAN", "program": "dft", "energy_above_hull_meV_per_atom": 18, "magnetic_order": "none"}, "notes_on_the_results": {"notes": ["The parameters are for atoms at rest. Velocities are for the γ ray of 73 keV. The splitting has the sign of eQVzz, for the ground level's tabulated quadrupole moment Q of +751 mb (Stone, IAEA, INDC(NDS)-0833, 2021). A site's number counts its element's sites in the structure's order.", "At Ir1, a coarser mesh of k-points changes the quadrupole splitting by 0.02 mm/s.", "By Löwdin's projections in the DFT code, Ir1's d orbitals hold 7.82 electrons, and dxy + dx²−y² − (dxz + dyz)/2 − dz² is −0.02, with z along the axis of Vzz; Ir2's d orbitals hold 7.82 electrons, and dxy + dx²−y² − (dxz + dyz)/2 − dz² is +0.02, with z along the axis of Vzz; Ir3's d orbitals hold 7.85 electrons, and dxy + dx²−y² − (dxz + dyz)/2 − dz² is +0.01, with z along the axis of Vzz. These counts move charge from anions to cations, so they compare only between sites with like neighbours, and to about 0.03 electron. A positive imbalance makes Vzz more positive, but uneven p orbitals, which aren't counted, often outweigh it.", "The isomer shift is against Ir metal, from the density at the nucleus by a straight line that is fitted to the measured shifts of 7 sites. So few sites make the known error itself unsure, and five of them are complex ions, which we calculated in salts of our own choice."]}, "run_times": {"this_property": ["r²SCAN single point with electric field gradients (10 atoms, 2,700 k-points): 66 s on 16 vCPUs (Intel Xeon).", "r²SCAN single point with electric field gradients on a coarser k-mesh as a check (10 atoms, 1,344 k-points): 3.1 min on 4 vCPUs (Intel Xeon).", "r²SCAN single point (10 atoms, 648 k-points): 20 s on 16 vCPUs (AMD EPYC).", "Together these used 35 vCPU-minutes."]}}